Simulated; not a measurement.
{"series": "AlN with n Ca on cation sites and n Hf on cation sites, in a cell of 48 formula units, as a film at -1% strain", "what_changes": "the number n", "about": "These values are gathered from the members' own records, and the series may have further members that aren't given here. A pair of members is compared in the methods that have both. The methods disagree on it if two put it in opposite orders, each by more than any stated margin, and it's otherwise too close to tell if one is within that margin. Signs are counted likewise. A percentage is null where the mean size is within the margin. Agreement between methods doesn't show that they're right.", "quantities": [{"quantity": "the wurtzite phase's gap, in eV", "methods_and_checks": ["DFT, from structures that the learned potential PET-MAD proposed. Each semilocal functional has its own relaxations, and any other method is a single point on those of r²SCAN+rVV10. A film is a bulk cell, strained from its own composition's stress-free wurtzite phase. The gap counts a defect's level. The nearest checks against measurements follow. The HSE06 gap, against AlScN, AlBN, AlYN and ZnMgO films: 12% off on 13 values (mark 10%); the changes are 39% off; 7 of 8 go the right way. This missed our marks."], "members": [{"member": "n = 0 (Al48N48)", "r²SCAN+rVV10": 5.11, "r²SCAN": 5.12, "PBEsol": 4.32, "LDA": 4.63, "HSE06": 5.85, "G₀W₀@r²SCAN": 6.65}, {"member": "n = 4 (Al40Ca4Hf4N48)", "r²SCAN+rVV10": 2.87, "r²SCAN": 2.89, "PBEsol": 2.46, "LDA": 2.44, "HSE06": 3.68}, {"member": "n = 8 (Al32Ca8Hf8N48)", "r²SCAN+rVV10": 2.17, "r²SCAN": 2.2, "PBEsol": 1.81, "LDA": 1.76, "HSE06": 2.95}], "agreement": {"margin": 0.03, "all methods": {"on_each_member's_sign": {"agree": 3, "disagree": 0}, "on_each_pair's_order": {"agree": 3, "disagree": 0}}, "r²SCAN against r²SCAN+rVV10": {"on_each_member's_sign": {"agree": 3, "disagree": 0}, "on_each_pair's_order": {"agree": 3, "disagree": 0}, "mean_difference": 0.02, "mean_absolute_difference_as_percent_of_the_mean_size": 0.6, "mean_absolute_difference_in_changes_between_members_as_percent_of_their_mean_size": 0.7}, "PBEsol against r²SCAN+rVV10": {"on_each_member's_sign": {"agree": 3, "disagree": 0}, "on_each_pair's_order": {"agree": 3, "disagree": 0}, "mean_difference": -0.52, "mean_absolute_difference_as_percent_of_the_mean_size": 15.4, "mean_absolute_difference_in_changes_between_members_as_percent_of_their_mean_size": 14.6}, "LDA against r²SCAN+rVV10": {"on_each_member's_sign": {"agree": 3, "disagree": 0}, "on_each_pair's_order": {"agree": 3, "disagree": 0}, "mean_difference": -0.44, "mean_absolute_difference_as_percent_of_the_mean_size": 13.0, "mean_absolute_difference_in_changes_between_members_as_percent_of_their_mean_size": 2.4}, "HSE06 against r²SCAN+rVV10": {"on_each_member's_sign": {"agree": 3, "disagree": 0}, "on_each_pair's_order": {"agree": 3, "disagree": 0}, "mean_difference": 0.777, "mean_absolute_difference_as_percent_of_the_mean_size": 23.0, "mean_absolute_difference_in_changes_between_members_as_percent_of_their_mean_size": 2.4}}}, {"quantity": "the barrier to uniform reversal by the layered hexagonal structure, in meV per formula unit", "methods_and_checks": ["DFT, from structures that the learned potential PET-MAD proposed. Each semilocal functional has its own relaxations, and any other method is a single point on those of r²SCAN+rVV10. A film is a bulk cell, strained from its own composition's stress-free wurtzite phase. A barrier is its top over the starting state, so it leaves out the larger climb from any lower structure on the way. Barriers have no measured values. The nearest checks against measurements follow, for r²SCAN+rVV10. The steepest slope of a uniform reversal's energy against its polarisation, in stress-free cells, against alloy films' coercive fields: 4.0 times as large on 9 values (mark 50%). This missed our marks. In clamped AlScN it's 6 times. Films switch by nuclei and moving walls. That slope's relative changes, against those of coercive fields: the changes are 39% off; 12 of 14 go the right way. This met our marks."], "members": [{"member": "n = 0 (Al48N48)", "r²SCAN+rVV10": 519.0, "r²SCAN": 522.8, "PBEsol": 478.8, "LDA": 490.9, "HSE06": 514.1, "RPA@r²SCAN": 517.4}, {"member": "n = 4 (Al40Ca4Hf4N48)", "r²SCAN+rVV10": 436.6, "r²SCAN": 440.1, "PBEsol": 393.1, "LDA": 399.9, "HSE06": 433.9}, {"member": "n = 8 (Al32Ca8Hf8N48)", "r²SCAN+rVV10": 377.4, "r²SCAN": 383.8, "PBEsol": 331.4, "LDA": 331.0, "HSE06": 380.2}], "agreement": {"margin": 2.0, "all methods": {"on_each_member's_sign": {"agree": 3, "disagree": 0}, "on_each_pair's_order": {"agree": 3, "disagree": 0}}, "r²SCAN against r²SCAN+rVV10": {"on_each_member's_sign": {"agree": 3, "disagree": 0}, "on_each_pair's_order": {"agree": 3, "disagree": 0}, "mean_difference": 4.57, "mean_absolute_difference_as_percent_of_the_mean_size": 1.0, "mean_absolute_difference_in_changes_between_members_as_percent_of_their_mean_size": 2.0}, "PBEsol against r²SCAN+rVV10": {"on_each_member's_sign": {"agree": 3, "disagree": 0}, "on_each_pair's_order": {"agree": 3, "disagree": 0}, "mean_difference": -43.2, "mean_absolute_difference_as_percent_of_the_mean_size": 9.7, "mean_absolute_difference_in_changes_between_members_as_percent_of_their_mean_size": 4.1}, "LDA against r²SCAN+rVV10": {"on_each_member's_sign": {"agree": 3, "disagree": 0}, "on_each_pair's_order": {"agree": 3, "disagree": 0}, "mean_difference": -37.1, "mean_absolute_difference_as_percent_of_the_mean_size": 8.3, "mean_absolute_difference_in_changes_between_members_as_percent_of_their_mean_size": 12.9}, "HSE06 against r²SCAN+rVV10": {"on_each_member's_sign": {"agree": 3, "disagree": 0}, "on_each_pair's_order": {"agree": 3, "disagree": 0}, "mean_difference": -1.6, "mean_absolute_difference_as_percent_of_the_mean_size": 0.8, "mean_absolute_difference_in_changes_between_members_as_percent_of_their_mean_size": 5.4}}}, {"quantity": "the barrier on the lowest free path found, in meV per formula unit", "methods_and_checks": ["DFT, from structures that the learned potential PET-MAD proposed. Each semilocal functional has its own relaxations, and any other method is a single point on those of r²SCAN+rVV10. A film is a bulk cell, strained from its own composition's stress-free wurtzite phase. A barrier is its top over the starting state, so it leaves out the larger climb from any lower structure on the way. On a free path the rows of atoms needn't reverse in step, so its barrier depends on the cell's size. The main method is r²SCAN+rVV10. The other methods have only the saddle that is highest in the main one. Barriers have no measured values. The nearest checks against measurements follow, for r²SCAN+rVV10. The steepest slope of a uniform reversal's energy against its polarisation, in stress-free cells, against alloy films' coercive fields: 4.0 times as large on 9 values (mark 50%). This missed our marks. In clamped AlScN it's 6 times. Films switch by nuclei and moving walls. That slope's relative changes, against those of coercive fields: the changes are 39% off; 12 of 14 go the right way. This met our marks."], "members": [{"member": "n = 0 (Al48N48)", "r²SCAN+rVV10": 101.4, "r²SCAN": 97.4, "PBEsol": 99.2, "LDA": 103.2, "HSE06": 98.3}, {"member": "n = 4 (Al40Ca4Hf4N48)", "r²SCAN+rVV10": 75.6, "r²SCAN": 72.4, "PBEsol": 72.5, "LDA": 75.8, "HSE06": 71.6}, {"member": "n = 8 (Al32Ca8Hf8N48)", "r²SCAN+rVV10": 42.3, "r²SCAN": 40.0, "PBEsol": 42.6, "LDA": 44.1, "HSE06": 37.6}], "agreement": {"margin": 2.0, "all methods": {"on_each_member's_sign": {"agree": 3, "disagree": 0}, "on_each_pair's_order": {"agree": 3, "disagree": 0}}, "r²SCAN against r²SCAN+rVV10": {"on_each_member's_sign": {"agree": 3, "disagree": 0}, "on_each_pair's_order": {"agree": 3, "disagree": 0}, "mean_difference": -3.17, "mean_absolute_difference_as_percent_of_the_mean_size": 4.3, "mean_absolute_difference_in_changes_between_members_as_percent_of_their_mean_size": 2.9}, "PBEsol against r²SCAN+rVV10": {"on_each_member's_sign": {"agree": 3, "disagree": 0}, "on_each_pair's_order": {"agree": 3, "disagree": 0}, "mean_difference": -1.67, "mean_absolute_difference_as_percent_of_the_mean_size": 2.6, "mean_absolute_difference_in_changes_between_members_as_percent_of_their_mean_size": 5.8}, "LDA against r²SCAN+rVV10": {"on_each_member's_sign": {"agree": 3, "disagree": 0}, "on_each_pair's_order": {"agree": 3, "disagree": 0}, "mean_difference": 1.27, "mean_absolute_difference_as_percent_of_the_mean_size": 1.7, "mean_absolute_difference_in_changes_between_members_as_percent_of_their_mean_size": 2.7}, "HSE06 against r²SCAN+rVV10": {"on_each_member's_sign": {"agree": 3, "disagree": 0}, "on_each_pair's_order": {"agree": 3, "disagree": 0}, "mean_difference": -3.93, "mean_absolute_difference_as_percent_of_the_mean_size": 5.4, "mean_absolute_difference_in_changes_between_members_as_percent_of_their_mean_size": 2.7}}}, {"quantity": "the polarisation that reverses by the layered hexagonal structure, in μC/cm²", "methods_and_checks": ["DFT, from structures that the learned potential PET-MAD proposed. Each semilocal functional has its own relaxations, and any other method is a single point on those of r²SCAN+rVV10. A film is a bulk cell, strained from its own composition's stress-free wurtzite phase. The nearest checks against measurements follow, for r²SCAN+rVV10. The polarisation, against the remanent one of AlScN, AlBN, AlYN, AlGdN, GaScN and ZnMgO films: 7% off on 15 values (mark 10%); the changes are 37% off; 6 of 6 go the right way. This met our marks."], "members": [{"member": "n = 0 (Al48N48)", "r²SCAN+rVV10": 139.8, "r²SCAN": 139.5, "PBEsol": 138.8, "LDA": 141.1}, {"member": "n = 4 (Al40Ca4Hf4N48)", "r²SCAN+rVV10": 128.0, "r²SCAN": 127.8, "PBEsol": 127.1, "LDA": 129.0}, {"member": "n = 8 (Al32Ca8Hf8N48)", "r²SCAN+rVV10": 118.0, "r²SCAN": 117.9, "PBEsol": 117.2, "LDA": 118.6}], "agreement": {"margin": 0.3, "all methods": {"on_each_member's_sign": {"agree": 3, "disagree": 0}, "on_each_pair's_order": {"agree": 3, "disagree": 0}}, "r²SCAN against r²SCAN+rVV10": {"on_each_member's_sign": {"agree": 3, "disagree": 0}, "on_each_pair's_order": {"agree": 3, "disagree": 0}, "mean_difference": -0.2, "mean_absolute_difference_as_percent_of_the_mean_size": 0.2, "mean_absolute_difference_in_changes_between_members_as_percent_of_their_mean_size": 0.9}, "PBEsol against r²SCAN+rVV10": {"on_each_member's_sign": {"agree": 3, "disagree": 0}, "on_each_pair's_order": {"agree": 3, "disagree": 0}, "mean_difference": -0.9, "mean_absolute_difference_as_percent_of_the_mean_size": 0.7, "mean_absolute_difference_in_changes_between_members_as_percent_of_their_mean_size": 0.9}, "LDA against r²SCAN+rVV10": {"on_each_member's_sign": {"agree": 3, "disagree": 0}, "on_each_pair's_order": {"agree": 3, "disagree": 0}, "mean_difference": 0.967, "mean_absolute_difference_as_percent_of_the_mean_size": 0.8, "mean_absolute_difference_in_changes_between_members_as_percent_of_their_mean_size": 3.2}}}]}